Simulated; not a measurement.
{"material": "amorphous Nb₆₈La₃₂ oxide", "nominal_atomic_percent": {"La": 10.06, "Nb": 21.38, "O": 68.55}, "how_its_cells_were_made": "The learned potential PET-MAD-S 1.6 cooled 6 melts of about 102 atoms (starting temperature 3300 to 4100 K) at 74 to 89 K/ps, with its pressure corrected to DFT's, to 45% of their starting temperature, and then to 300 K in a few ps. VASP, in r²SCAN+rVV10 without spin, then relaxed each glass's atoms and volume at 0 K. Springs kept the hot anions from pairing. So fast a quench leaves more disorder than a real glass has, and the composition may really crystallise or unmix.", "cell": "Number 6 of 6. One cell's values scatter about the glass's.", "atoms_in_the_cell": {"La": 10, "Nb": 22, "O": 70}, "structure": {"method": "A learned potential's quench, last relaxed in r²SCAN+rVV10 by our DFT code.", "cubic_cell_side_angstrom": 11.21, "positions_angstrom": {"La": [[6.02, 5.16, 5.6], [10.07, 10.72, 2.89], [1.36, 2.26, 0.49], [4.4, 9.79, 6.8], [4.46, 2.4, 9.12], [3.47, 9.2, 11.11], [8.18, 3.02, 3.28], [10.25, 6.59, 1.59], [10.61, 9.3, 6.75], [1.13, 4.0, 7.11]], "Nb": [[1.85, 0.35, 8.53], [7.7, 8.42, 9.17], [4.02, 2.42, 5.29], [4.53, 8.44, 3.58], [4.18, 6.74, 8.47], [9.26, 5.45, 8.27], [3.51, 5.06, 0.13], [10.17, 1.75, 8.61], [0.39, 2.97, 3.79], [2.51, 5.34, 3.52], [1.75, 11.12, 4.96], [7.22, 10.38, 4.57], [1.19, 6.79, 9.62], [7.56, 1.61, 11.11], [6.67, 5.13, 9.87], [1.46, 8.43, 3.3], [7.46, 0.15, 8.0], [10.04, 5.41, 4.82], [11.09, 9.68, 10.4], [6.17, 5.99, 2.19], [6.78, 9.58, 1.27], [4.65, 0.76, 1.92]], "O": [[2.18, 1.97, 9.5], [10.86, 5.75, 9.48], [7.87, 0.76, 3.79], [3.08, 7.11, 4.09], [7.83, 9.37, 2.85], [11.12, 11.2, 5.21], [9.5, 8.74, 10.21], [3.7, 8.51, 8.67], [0.81, 8.56, 5.0], [8.76, 9.75, 5.22], [11.02, 8.66, 2.32], [5.8, 9.01, 4.95], [7.42, 4.88, 7.98], [8.71, 0.9, 9.72], [3.24, 6.86, 10.46], [9.92, 3.63, 8.1], [10.97, 10.92, 8.8], [1.16, 6.54, 2.64], [7.22, 8.43, 11.08], [3.21, 9.53, 4.62], [6.3, 0.95, 9.25], [9.83, 6.97, 4.02], [5.47, 10.48, 2.96], [3.69, 3.23, 0.08], [3.78, 5.5, 1.98], [1.36, 10.56, 3.2], [10.82, 2.34, 10.21], [10.23, 4.51, 3.02], [8.41, 5.77, 10.16], [7.92, 6.27, 1.96], [5.57, 6.73, 3.91], [1.71, 3.77, 2.54], [5.71, 5.56, 0.33], [8.72, 1.31, 7.26], [10.88, 10.84, 0.54], [4.6, 4.89, 9.33], [10.81, 1.82, 2.59], [3.7, 4.37, 4.65], [7.86, 11.13, 0.87], [4.64, 6.78, 6.71], [3.28, 3.04, 6.99], [10.44, 3.19, 5.22], [3.08, 8.81, 2.18], [0.9, 8.06, 11.12], [6.11, 6.98, 9.1], [8.65, 9.86, 8.12], [4.28, 1.9, 3.34], [1.81, 10.41, 10.05], [1.79, 10.43, 6.86], [0.59, 1.69, 7.56], [3.71, 0.23, 8.38], [1.03, 4.91, 4.82], [6.28, 4.36, 3.1], [5.49, 8.04, 1.85], [6.51, 11.13, 6.33], [5.3, 10.47, 0.46], [1.78, 1.94, 4.69], [10.45, 5.79, 6.73], [0.6, 8.19, 8.59], [8.65, 7.3, 7.9], [8.27, 4.82, 5.02], [5.9, 1.78, 0.98], [6.33, 9.55, 8.6], [2.3, 5.94, 8.23], [1.66, 4.99, 11.1], [3.04, 0.57, 1.08], [8.53, 2.7, 0.93], [6.76, 3.3, 10.15], [5.75, 2.79, 5.71], [3.65, 0.61, 5.64]]}}, "density": {"method": "The volume that VASP's r²SCAN+rVV10 gave after the learned potential's quench.", "known_error": "It was 4% from the measured density (root mean square) in 45 oxide glasses and dense films.", "g_per_cm3": 5.37}, "thermal_conductivity": {"method": "Calculated by the harmonic theory of Allen and Feldman, in r²SCAN+rVV10 without spin, by our plane-wave PAW DFT code. That relaxed the cell's atoms again at its volume, to 0.003 eV/Å, and found its force constants by perturbation theory, at 500 eV and Γ. They were interpolated to 4×4×4 wavevectors, with the long-ranged forces of the Born charges. A mode's diffusivity sums its couplings to the others by the heat flux, and we gave that sum's delta function a Gaussian's standard deviation of 1 meV, which is four spacings of the lower half of the modes. The modes have Bose–Einstein statistics, and the structure is frozen at every temperature. Anharmonicity, the long free paths of sound waves, any electrons' heat and a film's interfaces are left out.", "known_error": "It usually reads low, and it failed its check on films. For about 55 bulk oxide glasses at room temperature, it gave a median 0.8 of the measured value, and 0.65 to 1.1 for eight in ten. About a quarter of those were measured as diffusivities, which we multiplied by our own heat capacities. For 19 oxide and nitride films the median was 0.8 too, but that range was 0.5 to 1.6, and it predicted the changes between one laboratory's films no better than assuming none. In–Zn and In–Ga–Zn oxides read 0.45 to 0.75, and no oxide of Hf or Zr could be checked. Other temperatures are nearly unchecked, and the cold values can be much lower still, as Si₃N₄'s was at 100 K.", "cautions": ["Some of these results are doubtful; see the notes after them."], "at_300_k_w_per_m_k": 0.767, "along_x_y_and_z_at_300_k_w_per_m_k": [0.825, 0.804, 0.671], "by_temperature_w_per_m_k": {"100 K": 0.399, "150 K": 0.54, "200 K": 0.641, "250 K": 0.714, "300 K": 0.767, "400 K": 0.834, "500 K": 0.873, "600 K": 0.896}, "notes_on_the_results": {"cautions": ["In this cell, some interpolated modes away from Γ are imaginary, and are left out."]}}, "dielectric_response": {"method": "Perturbation theory in r²SCAN+rVV10 by our DFT code, on a shifted 2×2×2 mesh, with the ions' part from the harmonic modes at Γ. One soft mode can dominate that part in a cell.", "known_error": "These weren't themselves checked against measurements. In 356 oxide cells both constants were a median 2% above those of a method in VASP, whose static constant erred by about 25% against measured oxides. That one was 1.6 to 1.8 times too high for five of nine films with much La or Zr, and only 0.4 to 0.6 of the four highest measured constants, those of Nb₂O₅, SrTa₂O₆, LaLuO₃ and a bismuth borate.", "electronic_dielectric_constant": 4.65, "static_dielectric_constant": 29.4, "mean_born_charges_e": {"La": 4.56, "Nb": 5.93, "O": -2.52}}, "run_times": ["r²SCAN+rVV10 relaxation, perturbation theory with a field and Allen–Feldman sums in our DFT code (102 atoms): 605 s on 16 vCPUs (Intel Xeon)."]}